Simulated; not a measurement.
{"formula": "Y2ScNi2", "space_group": "C2/m", "property": "orbital make-up of the electronic states", "method": {"name": "r²SCAN, with Löwdin's projections of the states", "program": "our DFT code", "known_error": "In our tests on 61 crystals, our DFT code and VASP agreed within 0.05 eV on a centre and 1 point on a share nine times in ten, but another choice of orbitals often changes a share by 10 to 60% of itself, and typically moves a centre by 0.1 eV, or by 0.3 for an early metal's d and 0.7 for a metal's p."}, "notes": ["Our DFT code projects the states on free atoms' orbitals, made orthogonal by Löwdin's method, and our own script averages over energy, so counts and shares are approximate.", "A shell's centre is the mean energy of the middle 80% of its filled states, over all its element's atoms, and its marks are the means around their 10% and 90% points. Its count includes its share of the bonds, so a formally empty shell has one too.", "Energies are from the Fermi level, and states are counted down to −12 eV, or −17 for Y 4d and Sc 3d. A shell may have gaps between its marks, so its centre is a mean and needn't be a level. Weight in a distant band can pull a mark far out, and the centre too.", "Densities of states are of both spins, and are converged to about 5%, except beside narrow peaks and in dips. Those at the Fermi level are averaged over about 0.1 eV, so beside a steep edge they take in its tail.", "The rest of the states lies in shells that aren't named, such as most elements' outer s, or in no orbital, as between the atoms. Most metals' empty p shells aren't projected on, so their neighbours' counts and shares take in part of that weight.", "The d shells of Y and Sc are wide enough to take in part of the neighbours' states, so their weight in the filled states and at the Fermi level can be too high."], "caution": "The crystal's structure or ground state is in some doubt; see the notes after the results.", "values": {"filled_shells": {"Y 4d": {"electrons_per_atom": 2.2, "centre_eV": -1.76, "lower_mark_eV": -3.4, "upper_mark_eV": -0.3}, "Sc 3d": {"electrons_per_atom": 1.8, "centre_eV": -1.66, "lower_mark_eV": -3.0, "upper_mark_eV": -0.3}, "Ni 3d": {"electrons_per_atom": 8.9, "centre_eV": -2.0, "lower_mark_eV": -2.7, "upper_mark_eV": -1.3}}, "states_at_the_fermi_level_per_eV_per_atom": 0.74, "mean_states_per_eV_per_atom_in_ranges_from_the_fermi_level": {"−1.5 to 0 eV": 0.88, "−0.3 to 0 eV": 0.79, "0 to 0.3 eV": 0.75, "0 to 1.5 eV": 1.01}, "shares_at_the_fermi_level_percent": {"Y 4d": 45, "Sc 3d": 21, "Ni 3d": 15, "the rest": 20}, "states_at_the_fermi_level_per_eV_per_atom_of_its_element": {"Y 4d": 0.82, "Sc 3d": 0.76, "Ni 3d": 0.27}}, "structure": {"cell": {"a": 12.303, "b": 3.664, "c": 10.756, "beta": 119.57}, "sites": [["Y", "4i", 0.0409, 0, 0.1902], ["Y", "4i", 0.1613, 0, 0.5752], ["Sc", "4i", 0.2907, 0, 0.1358], ["Ni", "4i", 0.3812, 0, 0.9512], ["Ni", "4i", 0.5013, 0, 0.6214]], "relaxed_in": "r²SCAN", "starting_structure": "a calculated one from the Alexandria database"}, "ground_state": {"method": "r²SCAN", "program": "our DFT code", "energy_above_hull_meV_per_atom": 20, "magnetic_order": "antiferromagnetic", "kind_of_order_is_decided_in_this_method": false}, "notes_on_the_results": {"notes": ["Within 1.5 eV of the Fermi level the density of states, per eV and atom and averaged over about 0.1 eV, is highest (2.01) at the lower end of that range. Within 1.5 eV of the Fermi level it is lowest (0.54) at −0.95 eV.", "The remaining notes are on the crystal's structure and ground state.", "The magnetic order is undecided, since the lowest states are too close to rank with confidence. DFT often gives a metal weak moments that the real one lacks, so this one's may not be real."]}, "run_times": {"this_property": ["Our DFT code, r²SCAN single point with density of states (10 atoms, 10×10×10 k-mesh, 19×19×19 k-mesh for the density of states, spin-polarised): 15 min on 16 vCPUs (AMD EPYC)."]}}